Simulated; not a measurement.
{"series": "A free film of a compound in the phase tetragonal (P4₂/nmc) with (001) faces, 4 layers of cations thick, at its crystal's own lattice, with 2 × (O replaced by 2 F) on each face of the cell", "what_changes": "the compound", "about": "These values are gathered from the members' own records, and the series may have further members that aren't given here. A pair of members is compared in the methods that have both. The methods disagree on it if two put it in opposite orders, each by more than any stated margin, and it's otherwise too close to tell if one is within that margin. Signs are counted likewise. A percentage is null where the mean size is within the margin. Agreement between methods doesn't show that they're right.", "quantities": [{"quantity": "the film's energy over the compound's usual crystal, against free HF and H2O at 0 K, in meV per cation", "methods_and_checks": ["Single points, in VASP unless another code is named, on r²SCAN+rVV10 structures that the learned potential PET-MAD searched, at 0 K with static nuclei. One-shot HSE06 is HSE06's energy and levels on r²SCAN+rVV10's orbitals, without self-consistency. It hasn't been checked against measurements. A search with twice the effort, from another seed, found a lower form, by over 0.02 J/m², in 3 of 34 films with an ending or moved ions that keep their phase. The largest gain was 0.09 J/m², or 8% of their mean surface energy. The records give the forms so found, but a film with no such start may have missed as much."], "members": [{"member": "HfO2", "note": "It has left its phase, as it was cut, and its middle fits the polar orthorhombic (Pca2₁) crystal. The bare film that its change counts from is only metastable, 0.08 J/m² over one that has left the phase, in r²SCAN+rVV10.", "r²SCAN+rVV10": -453.9, "r²SCAN": -489.9, "PBEsol": -396.4, "LDA": -502.5, "one-shot HSE06": -414.4, "HSE06": -415.4}, {"member": "ZrO2", "note": "It has left its phase, as it was cut, and its middle fits the polar orthorhombic (Pca2₁) crystal.", "r²SCAN+rVV10": -472.1, "r²SCAN": -505.0, "PBEsol": -416.2, "LDA": -521.4, "one-shot HSE06": -437.2, "HSE06": -439.1}, {"member": "Hf0.5Zr0.5O2", "note": "It has left its phase, as it was cut, and its middle fits the polar orthorhombic (Pca2₁) crystal. The bare film that its change counts from is only metastable, 0.06 J/m² over one that has left the phase, in r²SCAN+rVV10.", "r²SCAN+rVV10": -464.5, "r²SCAN": -499.2, "PBEsol": -407.4, "LDA": -512.2, "one-shot HSE06": -427.3, "HSE06": -428.8}], "agreement": {"margin": 3.0, "all methods": {"on_each_member's_sign": {"agree": 3, "disagree": 0}, "on_each_pair's_order": {"agree": 3, "disagree": 0}}, "r²SCAN against r²SCAN+rVV10": {"on_each_member's_sign": {"agree": 3, "disagree": 0}, "on_each_pair's_order": {"agree": 3, "disagree": 0}, "mean_difference": -34.5, "mean_absolute_difference_as_percent_of_the_mean_size": 7.5, "mean_absolute_difference_in_changes_between_members_as_percent_of_their_mean_size": 17.0}, "PBEsol against r²SCAN+rVV10": {"on_each_member's_sign": {"agree": 3, "disagree": 0}, "on_each_pair's_order": {"agree": 3, "disagree": 0}, "mean_difference": 56.8, "mean_absolute_difference_as_percent_of_the_mean_size": 12.3, "mean_absolute_difference_in_changes_between_members_as_percent_of_their_mean_size": 8.8}, "LDA against r²SCAN+rVV10": {"on_each_member's_sign": {"agree": 3, "disagree": 0}, "on_each_pair's_order": {"agree": 3, "disagree": 0}, "mean_difference": -48.5, "mean_absolute_difference_as_percent_of_the_mean_size": 10.5, "mean_absolute_difference_in_changes_between_members_as_percent_of_their_mean_size": 8.8}, "one-shot HSE06 against r²SCAN+rVV10": {"on_each_member's_sign": {"agree": 3, "disagree": 0}, "on_each_pair's_order": {"agree": 3, "disagree": 0}, "mean_difference": 37.2, "mean_absolute_difference_as_percent_of_the_mean_size": 8.0, "mean_absolute_difference_in_changes_between_members_as_percent_of_their_mean_size": 25.3}, "HSE06 against r²SCAN+rVV10": {"on_each_member's_sign": {"agree": 3, "disagree": 0}, "on_each_pair's_order": {"agree": 3, "disagree": 0}, "mean_difference": 35.7, "mean_absolute_difference_as_percent_of_the_mean_size": 7.7, "mean_absolute_difference_in_changes_between_members_as_percent_of_their_mean_size": 30.2}}}, {"quantity": "the film's gap, in eV", "methods_and_checks": ["Single points, in VASP unless another code is named, on r²SCAN+rVV10 structures that the learned potential PET-MAD searched, at 0 K with static nuclei. One-shot HSE06 is HSE06's energy and levels on r²SCAN+rVV10's orbitals, without self-consistency. The crystals' ionisation energies in HSE06, one-shot or self-consistent, against 9 from photoemission on oxides and GaN: 7% off on average (our mark is 10%), and 3 are too large in size; the changes between them are 71% off (mark 50%), and 24 of 27 go the right way. This missed our marks. A search with twice the effort, from another seed, found a lower form, by over 0.02 J/m², in 3 of 34 films with an ending or moved ions that keep their phase. The largest gain was 0.09 J/m², or 8% of their mean surface energy. The records give the forms so found, but a film with no such start may have missed as much. One-shot gaps are wider than self-consistent ones by 10% in TiO2, 32% in CeO2, and within 5% of them in our other compounds that had both."], "members": [{"member": "HfO2", "note": "It has left its phase, as it was cut, and its middle fits the polar orthorhombic (Pca2₁) crystal. The bare film that its change counts from is only metastable, 0.08 J/m² over one that has left the phase, in r²SCAN+rVV10.", "r²SCAN+rVV10": 5.0, "one-shot HSE06": 6.29, "HSE06": 6.21}, {"member": "ZrO2", "note": "It has left its phase, as it was cut, and its middle fits the polar orthorhombic (Pca2₁) crystal.", "r²SCAN+rVV10": 4.38, "one-shot HSE06": 5.63, "HSE06": 5.55}, {"member": "Hf0.5Zr0.5O2", "note": "It has left its phase, as it was cut, and its middle fits the polar orthorhombic (Pca2₁) crystal. The bare film that its change counts from is only metastable, 0.06 J/m² over one that has left the phase, in r²SCAN+rVV10.", "r²SCAN+rVV10": 4.55, "one-shot HSE06": 5.83, "HSE06": 5.74}], "agreement": {"margin": 0.05, "all methods": {"on_each_member's_sign": {"agree": 3, "disagree": 0}, "on_each_pair's_order": {"agree": 3, "disagree": 0}}, "one-shot HSE06 against r²SCAN+rVV10": {"on_each_member's_sign": {"agree": 3, "disagree": 0}, "on_each_pair's_order": {"agree": 3, "disagree": 0}, "mean_difference": 1.27, "mean_absolute_difference_as_percent_of_the_mean_size": 27.4, "mean_absolute_difference_in_changes_between_members_as_percent_of_their_mean_size": 6.5}, "HSE06 against r²SCAN+rVV10": {"on_each_member's_sign": {"agree": 3, "disagree": 0}, "on_each_pair's_order": {"agree": 3, "disagree": 0}, "mean_difference": 1.19, "mean_absolute_difference_as_percent_of_the_mean_size": 25.6, "mean_absolute_difference_in_changes_between_members_as_percent_of_their_mean_size": 6.5}}}, {"quantity": "the energy of the change from the bare film, against free HF and H2O at 0 K, in eV for each (O replaced by 2 F)", "methods_and_checks": ["Single points, in VASP unless another code is named, on r²SCAN+rVV10 structures that the learned potential PET-MAD searched, at 0 K with static nuclei. One-shot HSE06 is HSE06's energy and levels on r²SCAN+rVV10's orbitals, without self-consistency. It hasn't been checked against measurements. A search with twice the effort, from another seed, found a lower form, by over 0.02 J/m², in 3 of 34 films with an ending or moved ions that keep their phase. The largest gain was 0.09 J/m², or 8% of their mean surface energy. The records give the forms so found, but a film with no such start may have missed as much."], "members": [{"member": "HfO2", "note": "It has left its phase, as it was cut, and its middle fits the polar orthorhombic (Pca2₁) crystal. The bare film that its change counts from is only metastable, 0.08 J/m² over one that has left the phase, in r²SCAN+rVV10.", "r²SCAN+rVV10": -2.554, "r²SCAN": -2.442, "PBEsol": -2.196, "LDA": -2.606, "one-shot HSE06": -2.188, "HSE06": -2.186}, {"member": "ZrO2", "note": "It has left its phase, as it was cut, and its middle fits the polar orthorhombic (Pca2₁) crystal.", "r²SCAN+rVV10": -2.38, "r²SCAN": -2.274, "PBEsol": -2.069, "LDA": -2.479, "one-shot HSE06": -2.079, "HSE06": -2.084}, {"member": "Hf0.5Zr0.5O2", "note": "It has left its phase, as it was cut, and its middle fits the polar orthorhombic (Pca2₁) crystal. The bare film that its change counts from is only metastable, 0.06 J/m² over one that has left the phase, in r²SCAN+rVV10.", "r²SCAN+rVV10": -2.464, "r²SCAN": -2.355, "PBEsol": -2.131, "LDA": -2.541, "one-shot HSE06": -2.131, "HSE06": -2.132}], "agreement": {"margin": 0.03, "all methods": {"on_each_member's_sign": {"agree": 3, "disagree": 0}, "on_each_pair's_order": {"agree": 3, "disagree": 0}}, "r²SCAN against r²SCAN+rVV10": {"on_each_member's_sign": {"agree": 3, "disagree": 0}, "on_each_pair's_order": {"agree": 3, "disagree": 0}, "mean_difference": 0.109, "mean_absolute_difference_as_percent_of_the_mean_size": 4.4, "mean_absolute_difference_in_changes_between_members_as_percent_of_their_mean_size": 3.4}, "PBEsol against r²SCAN+rVV10": {"on_each_member's_sign": {"agree": 3, "disagree": 0}, "on_each_pair's_order": {"agree": 3, "disagree": 0}, "mean_difference": 0.334, "mean_absolute_difference_as_percent_of_the_mean_size": 13.5, "mean_absolute_difference_in_changes_between_members_as_percent_of_their_mean_size": 27.0}, "LDA against r²SCAN+rVV10": {"on_each_member's_sign": {"agree": 3, "disagree": 0}, "on_each_pair's_order": {"agree": 3, "disagree": 0}, "mean_difference": -0.076, "mean_absolute_difference_as_percent_of_the_mean_size": 3.1, "mean_absolute_difference_in_changes_between_members_as_percent_of_their_mean_size": 27.0}, "one-shot HSE06 against r²SCAN+rVV10": {"on_each_member's_sign": {"agree": 3, "disagree": 0}, "on_each_pair's_order": {"agree": 3, "disagree": 0}, "mean_difference": 0.333, "mean_absolute_difference_as_percent_of_the_mean_size": 13.5, "mean_absolute_difference_in_changes_between_members_as_percent_of_their_mean_size": 37.4}, "HSE06 against r²SCAN+rVV10": {"on_each_member's_sign": {"agree": 3, "disagree": 0}, "on_each_pair's_order": {"agree": 3, "disagree": 0}, "mean_difference": 0.332, "mean_absolute_difference_as_percent_of_the_mean_size": 13.5, "mean_absolute_difference_in_changes_between_members_as_percent_of_their_mean_size": 41.4}}}]}